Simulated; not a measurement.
{"film": "amorphous In–Ga oxide (In:Ga = 1:1)", "defect": "one H in an oxygen vacancy", "method": "Plane-wave PAW DFT in VASP 6.6.1, with the potentials In_d, Ga_d_GW, Zn, O and H, at 450 eV, in a periodic amorphous cell of about 72 metal atoms, made self-consistent at the one k-point (¼, ¼, ¼). Each run begins with a rough one in PBEsol, which in a charged cell gives a BRMIX warning, as it starts from neutral atoms. Every run is a single point at a structure that r²SCAN relaxed in our DFT code, in a cell that a learned potential had quenched. A defect's structure is a minimum from a search about one site. It needn't be the lowest there, nor its charge the stable one. The cell has one defect for about 100 O, and a uniform background cancels any charge. Its O are matched to the perfect film's by the least movement, which also names any vacant site, and a distance from the defect is from the nearest of that site and its H. r²SCAN and LAK are meta-GGAs, and HSE06 is a screened hybrid. A shift is a core electron's binding energy, as XPS sees it, less its element's mean in the perfect cell. An initial-state shift has no hole, and is that of the depth of r²SCAN's 1s level, for the metals too. A shift with the hole comes from the cost in total energy of taking an electron from one atom's O 1s, In 3d, Ga 2p or Zn 2p shell and out of the cell, while the valence electrons relax, without spin, and the atoms and the other core electrons are held. That cost less the 1s level's depth is set against its mean over eight O, or two atoms of that metal, drawn at random from the perfect cell, and the difference is added to the initial-state shift. A defect's cell is aligned with the perfect one on the levels of the half of the atoms that lie furthest from the defect. The atoms described are any hydroxyl's O, the nearest metal to any H on metal and, where electrons are trapped, the nearby metal or pair of metals whose spheres gain most s electrons in r²SCAN. Beside an H, those must also match the metals that hold the electrons in our DFT code. If that leaves no O or no metal, the most changed one is added, which is that within 4 Å whose 1s level the defect moves most, up or down. In, Ga and Zn count as bonded to O within 2.65, 2.35 and 2.5 Å, and to H within 2.45, 2.2 and 2.25, and H to O within 1.3.", "film's_making": "The film is modelled by 8 cubic, periodic and stoichiometric cells of 180 atoms, with no surface and no hydrogen of their own. A learned potential cooled each from a melt, at 10 K/ps from 1,900 to 700 K, at no pressure. r²SCAN relaxed the cells to zero pressure, though a cube keeps a shear stress of about 1 GPa, and aged them: it put a vacancy (neutral, and +2) or a proton at each O, or a hydride beside each metal atom, relaxed, undid that and relaxed again, and kept any form that was over 0.04 eV lower with no O–O or metal–metal bond. A wider search can still find lower ones. A sputtered or ALD film isn't made so, and its structure may differ.", "known_errors": "An initial-state shift can have the wrong sign beside a defect: in our first 450 or so defects, r²SCAN's hole added 0.4 to 1.0 eV at a hydroxyl, and took 0.3 to 1.0 eV from a metal with trapped electrons, 0.2 ± 0.1 from a hydride's metal and 0.1 ± 0.2 from an O beside a vacancy. Beside a charged defect that was alone, with no free carriers, the shifts would be roughly 0.2 eV higher for each positive charge and lower for each negative one, which can be 100% of them, and that isn't added. The few drawn atoms leave the zero of the shifts with a hole unsure by about 0.04 eV, or 8% of a shift of 0.5 eV. In five defects' cells, a cutoff of 600 eV or four k-points moved r²SCAN's shifts by at most 0.01 eV, or 2% of their mean size. Between gases, such shifts were within about 5% of those of PySCF with all electrons, though each metal had only two or three gases. No larger cell was tried, and no second code has repeated a film.", "lab_check": "Against hydroxyls' measured O 1s shifts in eight crystalline hydroxides and oxyhydroxides, r²SCAN's were 14% (0.16 eV) off on average, mostly too small, which passes our bar of 25%. LAK's and HSE06's were 12% off. In amorphous InGaZnO₄, ZnGa₂O₄ and ZnAl₂O₄, seven separations of O 1s from a metal's line, less the same in that metal's own oxide, were 92% (0.23 eV) off in r²SCAN, which misses that bar, though the sources themselves scatter by 0.1 to 0.3 eV. The shifts of metal–metal bonds in GaSe and InSe had the right sign and were 33% too small, but are too few for a test. No shift at a vacancy or a hydride was checked.", "series": "XPS shifts: single H atoms in oxygen vacancies in amorphous In–Ga oxide (In:Ga = 1:1)", "cell": {"name": "cell 3, site 88", "atoms_with_no_defect": "In36 Ga36 O108", "side_Å": 13.2, "film's_density_g/cm³": 6.02}, "charge": "−1", "hydrogen_is": "H on metal", "metals_about_the_vacant_site_in_the_perfect_film": "In4", "atoms_within_4_Å_of_the_defect_or_described_below,_by_their_numbers_in_this_cell,_xyz_in_Å": "the vacant site: 0.14 0.88 -0.47; H 179: 0.00 0.00 0.00; In 2: 1.08 0.36 1.52; In 30: -1.98 0.01 -0.52; In 8: 0.24 2.82 -1.17; O 163: -0.30 2.00 1.72; O 137: -1.91 2.01 -1.38; In 14: 0.75 -0.56 -2.56; O 93: -1.17 -0.95 -2.25; O 175: -2.09 -1.53 0.85; O 73: 2.46 0.49 -2.11; O 106: 1.23 -2.43 1.07; O 127: 2.93 -0.25 0.77; Ga 56: 2.86 2.16 -1.12; O 75: 0.28 1.66 -3.48; O 178: -0.34 -0.34 3.10; O 89: 1.94 -2.15 -1.87; In 34: -1.93 1.14 2.71; O 172: -3.19 1.21 0.93; O 149: 0.08 4.45 0.31; O 162: 3.21 2.73 0.64; Ga 50: -0.55 3.83 1.89; In 29: 1.02 -3.66 -0.75; O 84: -1.08 -3.75 -0.66; In 27: -1.72 -2.00 2.98", "about_this_form": ["A wider search in r²SCAN has since found a lower form at this site and charge.", "In r²SCAN this form's highest filled level lies over the conduction edge or within 0.3 eV of it, so in a larger cell the band may take its electrons.", "Its H is bonded as at charge +1, and metals nearby trap the two further electrons. Except in Ga-rich films with no In, such forms nearly always lie over their site's form at +1 in HSE06, even with the Fermi level at the conduction edge."], "atoms": [{"line": "O 1s of atom 178", "is": "the most changed O within 4 Å", "neighbours_(and_how_many_O_each_metal_has)": "In at 2.17 Å (6 O), In at 2.18 Å (6 O), In at 2.20 Å (5 O), In at 2.24 Å (4 O)", "from_the_defect_Å": 3.14, "in_the_perfect_film": "In at 2.09 Å (6 O), In at 2.10 Å (6 O), In at 2.13 Å (5 O)", "moved_from_there_Å": 0.18, "initial-state_shift_in_r²SCAN_eV": 0.3, "of_which_the_change_from_the_perfect_film_eV": 0.56, "shift_with_the_hole_eV": {"r²SCAN": 0.01, "LAK": 0.01, "HSE06": 0.01}}, {"line": "In 3d of atom 2", "is": "the nearest metal to an H on metal", "neighbours": "O at 2.09, 2.15, 2.17 and 2.24 Å; H at 1.90 Å; nearest metal In at 3.21 Å", "from_the_defect_Å": 1.9, "in_the_perfect_film": "O at 2.10, 2.12, 2.13, 2.14 and 2.29 Å; nearest metal In at 3.38 Å", "moved_from_there_Å": 0.93, "initial-state_shift_in_r²SCAN_eV": 0.22, "of_which_the_change_from_the_perfect_film_eV": 0.17, "shift_with_the_hole_eV": {"r²SCAN": -0.05, "LAK": -0.05, "HSE06": -0.07}}, {"line": "In 3d of atom 8", "is": "a metal with a share of the trapped electrons", "neighbours": "O at 2.07, 2.21, 2.31 and 2.58 Å; nearest metal Ga at 2.70 Å", "from_the_defect_Å": 2.06, "in_the_perfect_film": "O at 2.05, 2.15, 2.17, 2.18 and 2.19 Å; nearest metal Ga at 3.01 Å", "moved_from_there_Å": 0.59, "s_electrons_gained_in_r²SCAN": 0.2, "initial-state_shift_in_r²SCAN_eV": -0.43, "of_which_the_change_from_the_perfect_film_eV": -0.37, "shift_with_the_hole_eV": {"r²SCAN": -1.08, "LAK": -1.1, "HSE06": -1.16}}, {"line": "Ga 2p of atom 56", "is": "a metal with a share of the trapped electrons", "neighbours": "O at 1.86, 1.88, 1.98 and 2.05 Å; nearest metal In at 2.70 Å", "from_the_defect_Å": 3.07, "in_the_perfect_film": "O at 1.83, 1.87, 1.90, 2.06 and 2.08 Å; nearest metal Ga at 2.92 Å", "moved_from_there_Å": 0.88, "s_electrons_gained_in_r²SCAN": 0.06, "initial-state_shift_in_r²SCAN_eV": 0.07, "of_which_the_change_from_the_perfect_film_eV": -0.15, "shift_with_the_hole_eV": {"r²SCAN": -0.46, "LAK": -0.53, "HSE06": -0.49}}], "other_atoms_within_4_Å": {"columns": "the atom (and its neighbours), its distance from the defect in Å, its initial-state shift in r²SCAN, and the change in that from the perfect film, in eV", "rows": ["In 30 (5 O and 1 H, was 6 O) 2.05 -0.02 0.17", "O 163 (In2Ga) 2.50 -0.31 0.07", "O 137 (In4) 2.51 0.17 0.14", "In 14 (5 O, was 6 O) 2.61 -0.09 0.22", "O 93 (In3) 2.71 -0.11 0.26", "O 175 (In2Ga) 2.73 -0.36 0.05", "O 73 (In2Ga2) 2.88 0.26 0.34", "O 106 (In2Ga) 2.92 -0.20 0.10", "O 127 (In3, was In3Ga) 3.04 -0.15 0.01", "O 75 (In4Ga) 3.11 -0.42 -0.10", "O 89 (In3, was In3Ga) 3.45 -0.06 -0.17", "In 34 (5 O) 3.51 0.07 0.22", "O 172 (In4) 3.54 0.25 0.02", "O 149 (InGa2) 3.65 -0.32 -0.37", "O 162 (InGa2) 3.75 -0.10 -0.48", "Ga 50 (4 O) 3.83 -0.40 -0.07", "In 29 (5 O) 3.87 0.27 0.03", "O 84 (InGa2) 3.96 0.43 0.10", "In 27 (6 O) 3.98 -0.08 -0.09"]}, "initial-state_shifts_in_r²SCAN_of_the_cell's_107_O": {"mean_change_from_the_perfect_film_of_the_14_within_4_Å_eV": 0.04, "greatest_eV": {"here": 0.88, "at_the_same_sites_in_the_perfect_film": 0.81}, "number_over_+0.8_eV": {"here": 2, "at_the_same_sites_in_the_perfect_film": 1}}, "rough_addition_to_the_shifts_beside_the_defect_if_it_were_alone,_with_no_background_or_free_carriers,_as_a_point_charge_in_the_film's_calculated_static_permittivity_eV": -0.2, "mean_seconds_for_one_hole_on_16_vCPUs,_with_the_last_two_starting_from_r²SCAN's_orbitals": {"the start in PBEsol": 316, "r²SCAN": 496, "LAK": 609, "HSE06": 3200}, "run_times": ["r²SCAN ground state, with core levels and field gradients, in VASP, 2 runs (180 atoms): 501 to 793 s each on 16 vCPUs (AMD EPYC, Intel Xeon).", "single points with a core hole in r²SCAN, then LAK, then HSE06, in VASP, 4 runs (180 atoms): 3,823 to 5,990 s each on 16 vCPUs (AMD EPYC, Intel Xeon).", "LAK ground state, with core levels and field gradients, in VASP (180 atoms): 894 s on 16 vCPUs (AMD EPYC).", "HSE06 ground state, with core levels and field gradients, in VASP (180 atoms): 4,932 s on 16 vCPUs (AMD EPYC)."]}